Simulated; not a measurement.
{"formula": "Sr3Fe2IrO9", "space_group": "C2/m", "property": "band gap and magnetic moments under pressure", "method": {"name": "r²SCAN+U (U = 2.5 eV on Fe), from cells of slightly less and more volume with the shape and atoms relaxed, at 0 K", "program": "dft", "known_error": "In our tests of r²SCAN on nine mostly stiff crystals without moments, the gap's dE/d ln V was on average 1.0 eV from the measured one and its dE/dP 7 meV per GPa, though a soft crystal's error per GPa can be many times that, and those tests say nothing of a magnet's slopes."}, "notes": ["The remaining notes are on the crystal's structure and ground state.", "The ground state's band edges weren't searched for again with spin–orbit coupling, so its gap with that may be too wide. The ground state's two gaps alone don't show whether spin–orbit coupling has inverted the bands.", "The magnetic orders were compared without spin–orbit coupling, which is strong on Ir, and can change which is lowest.", "r²SCAN+U can choose the wrong magnetic order, or give one to a crystal that really has none."], "caution": "Some of these results are doubtful; see the notes after them.", "structure": {"cell": {"a": 17.503, "b": 7.949, "c": 5.532, "beta": 108.12}, "sites": [["Sr", "4g", 0, 0.2383, 0], ["Sr", "8j", 0.1602, 0.2441, 0.6584], ["Fe", "2c", 0, 0, 0.5], ["Fe", "2d", 0, 0.5, 0.5], ["Fe", "4i", 0.1636, 0, 0.1606], ["Ir", "4i", 0.3314, 0, 0.8341], ["O", "4h", 0, 0.256, 0.5], ["O", "4i", 0.077, 0, 0.301], ["O", "4i", 0.0944, 0, 0.8212], ["O", "4i", 0.239, 0, 0.5379], ["O", "4i", 0.2667, 0, 0.0593], ["O", "4i", 0.4017, 0, 0.6262], ["O", "4i", 0.4258, 0, 0.1327], ["O", "8j", 0.1694, 0.2573, 0.1686]], "relaxed_in": "r²SCAN+U (U = 2.5 eV on Fe)", "starting_structure": "a guess, made by putting other elements into another crystal's structure, and relaxing or resizing it with learned potentials"}, "values": {"gap_slope_with_pressure_meV_per_GPa": -15.0, "gap_slope_with_log_volume_eV": 2.35, "least_direct_gap_slope_with_log_volume_eV": 2.46, "log_moment_slope_with_log_volume": 0.2, "hydrostatic_bulk_modulus_GPa": 157}, "ground_state": {"method": "r²SCAN+U", "program": "dft", "energy_above_hull_meV_per_atom": 0, "band_gap_eV": 0.31, "band_gap_with_spin_orbit_eV": 0.23, "magnetic_order": "antiferromagnetic"}, "notes_on_the_results": {"notes": ["With 1% less and more volume (steps of 0.01 in ln V), and the shape and atoms relaxed, in the same magnetic order, the pressure changes by +1.60 and −1.53 GPa, which is a bulk modulus of 157 GPa. Each 1% of volume changes a by 0.36%, b by 0.26% and c by 0.37%, and the angles too.", "The r²SCAN+U gap changes by −23 meV when squeezed and by +24 meV when stretched, so dE/d ln V is 2.35 eV and dE/dP is −15.0 meV per GPa.", "The least direct gap changes by −24 meV when squeezed and by +25 meV when stretched, so its dE/d ln V is 2.46 eV and its dE/dP is −15.7 meV per GPa.", "The integral of the spin density's size, which is 0.79 μB per atom, changes by −0.20% when squeezed and by +0.20% when stretched, so d ln m/d ln V is 0.20.", "Its elastic constants didn't settle whether the structure is mechanically stable, and these results are for it with its symmetry kept.", "Spin–orbit coupling may invert the bands, and these values, which leave it out, could then be far off.", "The remaining notes are on the crystal's structure and ground state.", "The crystal has moments on Ir, which has no U, and in our tests on such compounds the gap in r²SCAN+U was typically a third of HSE06's."]}, "run_times": {"this_property": ["r²SCAN+U relaxation in a fixed cell, 7 runs (60 atoms, 60 k-points, spin-polarised): from 48 s (2 steps) to 4.1 min (6 steps) on 16 vCPUs, summing to 17 min.", "r²SCAN+U single point with band energies, 3 runs (60 atoms, 60 k-points, bands at 25 k-points, spin-polarised): 97 s to 2.3 min each on 16 vCPUs (Intel Xeon), summing to 6.0 min.", "Together these used 6.2 vCPU-hours."]}}